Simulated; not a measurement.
{"formula": "Y3GaS2", "space_group": "Immm", "property": "relaxed structure and formation energy", "method": {"name": "r²SCAN", "program": "dft", "known_error": "On compounds other than oxides and halides in our tests, it missed measured formation enthalpies by 0.06 eV per atom and volumes by 1.6% on average. Its competing phases and elements may have used any of our builds. Put on one zero, their energies agreed within 0.13 meV per atom in nine of ten, but about one magnetic run in fifty ended in another state."}, "notes": ["A learned potential took the relaxation's first steps, and DFT finished it. No distortion of lower symmetry was looked for, except any that an order of spins or orbitals brings, so the crystal may be unstable against one.", "The hull is built from a list of measured and predicted phases of these elements, in the same method. Most of those were relaxed by a learned potential and then loosely by DFT, which in a few left the potential's cell as it was.", "In our tests the cohesive energies of 22 transition metals missed by 0.4 eV per atom on average, and a compound carries its elements' errors in proportion.", "The states at the Fermi level are averaged over about 0.1 eV.", "A label such as Y1 counts that element's sites, in the structure's order.", "The formation energy is relative to hcp Y (ferromagnetic in r²SCAN, unlike the real metal; the moments lower that metal by about 40 meV per Y atom), α-Ga and orthorhombic S₈.", "Our list of phases has no other structure of this formula, so none was compared."], "structure": {"cell": {"a": 3.897, "b": 5.682, "c": 12.305}, "sites": [["Y", "2a", 0, 0, 0], ["Y", "4i", 0, 0, 0.3286], ["Ga", "2d", 0.5, 0, 0.5], ["S", "4j", 0.5, 0, 0.1672]], "relaxed_in": "r²SCAN", "before_relaxation": {"source": "a calculated one from the Alexandria database", "space_group": "Immm", "cell": {"a": 3.898, "b": 5.684, "c": 12.335}, "sites": [["Y", "2a", 0, 0, 0], ["Y", "4i", 0, 0, 0.3268], ["Ga", "2d", 0.5, 0, 0.5], ["S", "4j", 0.5, 0, 0.1663]]}}, "values": {"formation_energy_eV_per_atom": -1.786, "energy_above_hull_meV_per_atom": 14, "cohesive_energy_eV_per_atom": 5.3, "band_gap_eV": 0.0, "states_at_fermi_level_per_eV_per_atom": 0.18, "unenhanced_sommerfeld_coefficient_mJ_per_K2_per_mol_of_atoms": 0.42, "density_g_per_cm3": 4.88, "volume_Å3_per_atom": 22.71, "magnetic_order": "none", "dimensions_of_bonding": 3, "is_polar": false, "nearest_neighbours_Å": {"Y–S": 2.78, "Y–Ga": 2.84}, "neighbours": {"Y1": "4 S at 2.83 Å and 2 Ga at 2.84 Å", "Y2": "4 S (2 at 2.78 and 2 at 2.84 Å) and 2 Ga at 2.87 Å [YS₄, with angles of 89, 91 and 178°]", "Ga": "6 Y (2 at 2.84 and 4 at 2.87 Å) [octahedron, angles 85 to 95°]", "S": "6 Y (2 at 2.78, 2 at 2.83 and 2 at 2.84 Å) [SY₆ octahedron]"}, "shortest_distances_of_other_pairs_Å": {"Y–Y": 3.9, "Ga–Ga": 3.9}, "lowest_mixture_of_other_formulas": [{"formula": "Y4GaS3", "space_group": "I4/mmm", "share_of_atoms": 0.889, "formation_energy_eV_per_atom": -1.93, "structure_is_from": "Alexandria"}, {"formula": "YGa", "space_group": "Cmcm", "share_of_atoms": 0.111, "formation_energy_eV_per_atom": -0.764, "structure_is_from": "the Materials Project"}], "energy_above_that_mixture_meV_per_atom": 14}, "notes_on_the_results": {"notes": ["Through its 4 S, Y1 shares edges with 4 Y, and corners with 12 Y (Y–S–Y 91 to 179°). Through its 4 S, Y2 shares edges with 5 Y, and corners with 10 Y (Y–S–Y 89 to 179°). That count leaves out Ga.", "The relaxed crystal is itself among the listed phases, one from Alexandria.", "No lower state came from starting with parallel spins.", "Its electrons could fill whole bands, but these overlap the next by at least 1.23 eV."]}, "run_times": {"relaxation_and_ground_state": ["The learned potential PET-MAD, first guess at the structure, which DFT may not use (6 atoms): 10 s on 4 vCPUs (AMD EPYC).", "r²SCAN single point, 5 runs (6 atoms): from 5 s (64 k-points, spin-polarised) to 21 s (648 k-points) on 4 vCPUs, summing to 46 s.", "r²SCAN relaxation (6 atoms, 320 k-points, 5 steps): 4 s on 16 vCPUs (Intel Xeon).", "r²SCAN single point with band energies (6 atoms, 320 k-points, bands at 249 k-points): 13 s on 16 vCPUs (AMD EPYC).", "Together these used 8.3 vCPU-minutes."]}}